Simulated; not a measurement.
{"series": "A free film of Hf0.5Zr0.5O2, 6 layers of cations thick, with 8 in each, at its crystal's own lattice, doped with 1 × (2 La for Hf and 1 O vacancy) in the cell", "what_changes": "the phase and its face", "about": "These values are gathered from the members' own records, and the series may have further members that aren't given here. A pair of members is compared in the methods that have both. The methods disagree on it if two put it in opposite orders, each by more than any stated margin, and it's otherwise too close to tell if one is within that margin. Signs are counted likewise. A percentage is null where the mean size is within the margin. Agreement between methods doesn't show that they're right.", "quantities": [{"quantity": "the segregation energy from the middle to the top layer, in eV for each atom of the first-named dopant", "methods_and_checks": ["Single points, in VASP unless another code is named, on r²SCAN+rVV10 structures that the learned potential PET-MAD searched, at 0 K with static nuclei. One-shot HSE06 is HSE06's energy and levels on r²SCAN+rVV10's orbitals, without self-consistency. Each member is in the lowest form that was found to keep its phase and its dopants' depth, and their sites in those needn't be alike. r²SCAN+rVV10's segregation energies, against 4 estimated from annealed surfaces (Y in ZrO2 and Al2O3, Ca in MgO and Mg in Al2O3): 143% off on average (our mark is 50%), and 3 are too large in size; 4 of 4 have the right sign. This missed our marks. Their trends across dopants, and the solution energies, are unchecked. A search with twice the effort, from another seed, found a lower form, by over 0.05 eV a cell, in 3 of 35 of the dopants' depths that keep their phase. The largest gain was 1.05 eV a cell, or 70% of their mean solution energy."], "members": [{"member": "monoclinic (P2₁/c), (-111)", "r²SCAN+rVV10": -1.824, "r²SCAN": -1.791, "PBEsol": -1.687, "LDA": -1.757, "one-shot HSE06": -1.778}, {"member": "polar orthorhombic (Pca2₁), (111), with 2 × (OH⁻ added on the polarisation's positive face and H⁺ added on its negative one)", "note": "Its record lists doubts. Its top is the polarisation's negative face.", "r²SCAN+rVV10": -1.866, "r²SCAN": -1.825, "PBEsol": -1.684, "LDA": -1.734, "one-shot HSE06": -1.846}, {"member": "tetragonal (P4₂/nmc), (101)", "note": "Its record lists doubts.", "r²SCAN+rVV10": -1.7, "r²SCAN": -1.614, "PBEsol": -1.519, "LDA": -1.686, "one-shot HSE06": -1.587}], "agreement": {"margin": 0.03, "all methods": {"on_each_member's_sign": {"agree": 3, "disagree": 0}, "on_each_pair's_order": {"agree": 2, "disagree": 0, "too_close_to_tell": 1}}, "r²SCAN against r²SCAN+rVV10": {"on_each_member's_sign": {"agree": 3, "disagree": 0}, "on_each_pair's_order": {"agree": 3, "disagree": 0}, "mean_difference": 0.0533, "mean_absolute_difference_as_percent_of_the_mean_size": 3.0, "mean_absolute_difference_in_changes_between_members_as_percent_of_their_mean_size": 31.9}, "PBEsol against r²SCAN+rVV10": {"on_each_member's_sign": {"agree": 3, "disagree": 0}, "on_each_pair's_order": {"agree": 2, "disagree": 0, "too_close_to_tell": 1}, "mean_difference": 0.167, "mean_absolute_difference_as_percent_of_the_mean_size": 9.3, "mean_absolute_difference_in_changes_between_members_as_percent_of_their_mean_size": 27.1}, "LDA against r²SCAN+rVV10": {"on_each_member's_sign": {"agree": 3, "disagree": 0}, "on_each_pair's_order": {"agree": 2, "disagree": 0, "too_close_to_tell": 1}, "mean_difference": 0.071, "mean_absolute_difference_as_percent_of_the_mean_size": 4.0, "mean_absolute_difference_in_changes_between_members_as_percent_of_their_mean_size": 71.1}, "one-shot HSE06 against r²SCAN+rVV10": {"on_each_member's_sign": {"agree": 3, "disagree": 0}, "on_each_pair's_order": {"agree": 3, "disagree": 0}, "mean_difference": 0.0597, "mean_absolute_difference_as_percent_of_the_mean_size": 3.3, "mean_absolute_difference_in_changes_between_members_as_percent_of_their_mean_size": 56.0}}}, {"quantity": "the segregation energy from the middle to the second layer, in eV for each atom of the first-named dopant", "methods_and_checks": ["Single points, in VASP unless another code is named, on r²SCAN+rVV10 structures that the learned potential PET-MAD searched, at 0 K with static nuclei. One-shot HSE06 is HSE06's energy and levels on r²SCAN+rVV10's orbitals, without self-consistency. Each member is in the lowest form that was found to keep its phase and its dopants' depth, and their sites in those needn't be alike. r²SCAN+rVV10's segregation energies, against 4 estimated from annealed surfaces (Y in ZrO2 and Al2O3, Ca in MgO and Mg in Al2O3): 143% off on average (our mark is 50%), and 3 are too large in size; 4 of 4 have the right sign. This missed our marks. Their trends across dopants, and the solution energies, are unchecked. A search with twice the effort, from another seed, found a lower form, by over 0.05 eV a cell, in 3 of 35 of the dopants' depths that keep their phase. The largest gain was 1.05 eV a cell, or 70% of their mean solution energy."], "members": [{"member": "monoclinic (P2₁/c), (-111)", "r²SCAN+rVV10": -0.098, "r²SCAN": -0.111, "PBEsol": -0.157, "LDA": -0.201, "one-shot HSE06": -0.159}, {"member": "tetragonal (P4₂/nmc), (101)", "note": "Its record lists doubts.", "r²SCAN+rVV10": -0.609, "r²SCAN": -0.559, "PBEsol": -0.562, "LDA": -0.661, "one-shot HSE06": -0.546}], "agreement": {"margin": 0.03, "all methods": {"on_each_member's_sign": {"agree": 2, "disagree": 0}, "on_each_pair's_order": {"agree": 1, "disagree": 0}}, "r²SCAN against r²SCAN+rVV10": {"on_each_member's_sign": {"agree": 2, "disagree": 0}, "on_each_pair's_order": {"agree": 1, "disagree": 0}, "mean_difference": 0.0185, "mean_absolute_difference_as_percent_of_the_mean_size": 8.9, "mean_absolute_difference_in_changes_between_members_as_percent_of_their_mean_size": 12.3}, "PBEsol against r²SCAN+rVV10": {"on_each_member's_sign": {"agree": 2, "disagree": 0}, "on_each_pair's_order": {"agree": 1, "disagree": 0}, "mean_difference": -0.006, "mean_absolute_difference_as_percent_of_the_mean_size": 15.0, "mean_absolute_difference_in_changes_between_members_as_percent_of_their_mean_size": 20.7}, "LDA against r²SCAN+rVV10": {"on_each_member's_sign": {"agree": 2, "disagree": 0}, "on_each_pair's_order": {"agree": 1, "disagree": 0}, "mean_difference": -0.0775, "mean_absolute_difference_as_percent_of_the_mean_size": 21.9, "mean_absolute_difference_in_changes_between_members_as_percent_of_their_mean_size": 10.0}, "one-shot HSE06 against r²SCAN+rVV10": {"on_each_member's_sign": {"agree": 2, "disagree": 0}, "on_each_pair's_order": {"agree": 1, "disagree": 0}, "mean_difference": 0.001, "mean_absolute_difference_as_percent_of_the_mean_size": 17.5, "mean_absolute_difference_in_changes_between_members_as_percent_of_their_mean_size": 24.3}}}, {"quantity": "the segregation energy from the second to the top layer, in eV for each atom of the first-named dopant", "methods_and_checks": ["Single points, in VASP unless another code is named, on r²SCAN+rVV10 structures that the learned potential PET-MAD searched, at 0 K with static nuclei. One-shot HSE06 is HSE06's energy and levels on r²SCAN+rVV10's orbitals, without self-consistency. Each member is in the lowest form that was found to keep its phase and its dopants' depth, and their sites in those needn't be alike. r²SCAN+rVV10's segregation energies, against 4 estimated from annealed surfaces (Y in ZrO2 and Al2O3, Ca in MgO and Mg in Al2O3): 143% off on average (our mark is 50%), and 3 are too large in size; 4 of 4 have the right sign. This missed our marks. Their trends across dopants, and the solution energies, are unchecked. A search with twice the effort, from another seed, found a lower form, by over 0.05 eV a cell, in 3 of 35 of the dopants' depths that keep their phase. The largest gain was 1.05 eV a cell, or 70% of their mean solution energy."], "members": [{"member": "monoclinic (P2₁/c), (-111)", "r²SCAN+rVV10": -1.726, "r²SCAN": -1.68, "PBEsol": -1.53, "LDA": -1.556, "one-shot HSE06": -1.619}, {"member": "tetragonal (P4₂/nmc), (101)", "note": "Its record lists doubts.", "r²SCAN+rVV10": -1.092, "r²SCAN": -1.055, "PBEsol": -0.957, "LDA": -1.025, "one-shot HSE06": -1.041}], "agreement": {"margin": 0.03, "all methods": {"on_each_member's_sign": {"agree": 2, "disagree": 0}, "on_each_pair's_order": {"agree": 1, "disagree": 0}}, "r²SCAN against r²SCAN+rVV10": {"on_each_member's_sign": {"agree": 2, "disagree": 0}, "on_each_pair's_order": {"agree": 1, "disagree": 0}, "mean_difference": 0.0415, "mean_absolute_difference_as_percent_of_the_mean_size": 2.9, "mean_absolute_difference_in_changes_between_members_as_percent_of_their_mean_size": 1.4}, "PBEsol against r²SCAN+rVV10": {"on_each_member's_sign": {"agree": 2, "disagree": 0}, "on_each_pair's_order": {"agree": 1, "disagree": 0}, "mean_difference": 0.166, "mean_absolute_difference_as_percent_of_the_mean_size": 11.7, "mean_absolute_difference_in_changes_between_members_as_percent_of_their_mean_size": 9.6}, "LDA against r²SCAN+rVV10": {"on_each_member's_sign": {"agree": 2, "disagree": 0}, "on_each_pair's_order": {"agree": 1, "disagree": 0}, "mean_difference": 0.119, "mean_absolute_difference_as_percent_of_the_mean_size": 8.4, "mean_absolute_difference_in_changes_between_members_as_percent_of_their_mean_size": 16.2}, "one-shot HSE06 against r²SCAN+rVV10": {"on_each_member's_sign": {"agree": 2, "disagree": 0}, "on_each_pair's_order": {"agree": 1, "disagree": 0}, "mean_difference": 0.079, "mean_absolute_difference_as_percent_of_the_mean_size": 5.6, "mean_absolute_difference_in_changes_between_members_as_percent_of_their_mean_size": 8.8}}}, {"quantity": "the solution energy in the middle, against the dopants' and the host's own compounds, in eV for each atom of the first-named dopant", "methods_and_checks": ["Single points, in VASP unless another code is named, on r²SCAN+rVV10 structures that the learned potential PET-MAD searched, at 0 K with static nuclei. One-shot HSE06 is HSE06's energy and levels on r²SCAN+rVV10's orbitals, without self-consistency. Each member is in the lowest form that was found to keep its phase and its dopants' depth, and their sites in those needn't be alike. r²SCAN+rVV10's segregation energies, against 4 estimated from annealed surfaces (Y in ZrO2 and Al2O3, Ca in MgO and Mg in Al2O3): 143% off on average (our mark is 50%), and 3 are too large in size; 4 of 4 have the right sign. This missed our marks. Their trends across dopants, and the solution energies, are unchecked. A search with twice the effort, from another seed, found a lower form, by over 0.05 eV a cell, in 3 of 35 of the dopants' depths that keep their phase. The largest gain was 1.05 eV a cell, or 70% of their mean solution energy."], "members": [{"member": "monoclinic (P2₁/c), (-111)", "r²SCAN+rVV10": 1.12, "r²SCAN": 1.123, "PBEsol": 0.979, "LDA": 0.92, "one-shot HSE06": 1.06}, {"member": "polar orthorhombic (Pca2₁), (111), with 2 × (OH⁻ added on the polarisation's positive face and H⁺ added on its negative one)", "note": "Its record lists doubts. Its top is the polarisation's negative face.", "r²SCAN+rVV10": 0.807, "r²SCAN": 0.773, "PBEsol": 0.657, "LDA": 0.634, "one-shot HSE06": 0.716}, {"member": "tetragonal (P4₂/nmc), (101)", "note": "Its record lists doubts.", "r²SCAN+rVV10": 0.185, "r²SCAN": 0.084, "PBEsol": 0.038, "LDA": 0.176, "one-shot HSE06": 0.008}], "agreement": {"margin": 0.03, "all methods": {"on_each_member's_sign": {"agree": 2, "disagree": 0, "too_close_to_tell": 1}, "on_each_pair's_order": {"agree": 3, "disagree": 0}}, "r²SCAN against r²SCAN+rVV10": {"on_each_member's_sign": {"agree": 3, "disagree": 0}, "on_each_pair's_order": {"agree": 3, "disagree": 0}, "mean_difference": -0.044, "mean_absolute_difference_as_percent_of_the_mean_size": 6.5, "mean_absolute_difference_in_changes_between_members_as_percent_of_their_mean_size": 11.1}, "PBEsol against r²SCAN+rVV10": {"on_each_member's_sign": {"agree": 3, "disagree": 0}, "on_each_pair's_order": {"agree": 3, "disagree": 0}, "mean_difference": -0.146, "mean_absolute_difference_as_percent_of_the_mean_size": 20.7, "mean_absolute_difference_in_changes_between_members_as_percent_of_their_mean_size": 1.0}, "LDA against r²SCAN+rVV10": {"on_each_member's_sign": {"agree": 3, "disagree": 0}, "on_each_pair's_order": {"agree": 3, "disagree": 0}, "mean_difference": -0.127, "mean_absolute_difference_as_percent_of_the_mean_size": 18.1, "mean_absolute_difference_in_changes_between_members_as_percent_of_their_mean_size": 20.4}, "one-shot HSE06 against r²SCAN+rVV10": {"on_each_member's_sign": {"agree": 2, "disagree": 0, "too_close_to_tell": 1}, "on_each_pair's_order": {"agree": 3, "disagree": 0}, "mean_difference": -0.109, "mean_absolute_difference_as_percent_of_the_mean_size": 15.5, "mean_absolute_difference_in_changes_between_members_as_percent_of_their_mean_size": 12.5}}}, {"quantity": "the solution energy in the top layer, against the dopants' and the host's own compounds, in eV for each atom of the first-named dopant", "methods_and_checks": ["Single points, in VASP unless another code is named, on r²SCAN+rVV10 structures that the learned potential PET-MAD searched, at 0 K with static nuclei. One-shot HSE06 is HSE06's energy and levels on r²SCAN+rVV10's orbitals, without self-consistency. Each member is in the lowest form that was found to keep its phase and its dopants' depth, and their sites in those needn't be alike. r²SCAN+rVV10's segregation energies, against 4 estimated from annealed surfaces (Y in ZrO2 and Al2O3, Ca in MgO and Mg in Al2O3): 143% off on average (our mark is 50%), and 3 are too large in size; 4 of 4 have the right sign. This missed our marks. Their trends across dopants, and the solution energies, are unchecked. A search with twice the effort, from another seed, found a lower form, by over 0.05 eV a cell, in 3 of 35 of the dopants' depths that keep their phase. The largest gain was 1.05 eV a cell, or 70% of their mean solution energy."], "members": [{"member": "monoclinic (P2₁/c), (-111)", "r²SCAN+rVV10": -0.704, "r²SCAN": -0.668, "PBEsol": -0.708, "LDA": -0.837, "one-shot HSE06": -0.717}, {"member": "polar orthorhombic (Pca2₁), (111), with 2 × (OH⁻ added on the polarisation's positive face and H⁺ added on its negative one)", "note": "Its record lists doubts. Its top is the polarisation's negative face.", "r²SCAN+rVV10": -1.059, "r²SCAN": -1.051, "PBEsol": -1.027, "LDA": -1.1, "one-shot HSE06": -1.13}, {"member": "tetragonal (P4₂/nmc), (101)", "note": "Its record lists doubts.", "r²SCAN+rVV10": -1.516, "r²SCAN": -1.531, "PBEsol": -1.481, "LDA": -1.509, "one-shot HSE06": -1.579}], "agreement": {"margin": 0.03, "all methods": {"on_each_member's_sign": {"agree": 3, "disagree": 0}, "on_each_pair's_order": {"agree": 3, "disagree": 0}}, "r²SCAN against r²SCAN+rVV10": {"on_each_member's_sign": {"agree": 3, "disagree": 0}, "on_each_pair's_order": {"agree": 3, "disagree": 0}, "mean_difference": 0.00967, "mean_absolute_difference_as_percent_of_the_mean_size": 1.8, "mean_absolute_difference_in_changes_between_members_as_percent_of_their_mean_size": 6.3}, "PBEsol against r²SCAN+rVV10": {"on_each_member's_sign": {"agree": 3, "disagree": 0}, "on_each_pair's_order": {"agree": 3, "disagree": 0}, "mean_difference": 0.021, "mean_absolute_difference_as_percent_of_the_mean_size": 2.2, "mean_absolute_difference_in_changes_between_members_as_percent_of_their_mean_size": 4.8}, "LDA against r²SCAN+rVV10": {"on_each_member's_sign": {"agree": 3, "disagree": 0}, "on_each_pair's_order": {"agree": 3, "disagree": 0}, "mean_difference": -0.0557, "mean_absolute_difference_as_percent_of_the_mean_size": 5.5, "mean_absolute_difference_in_changes_between_members_as_percent_of_their_mean_size": 17.2}, "one-shot HSE06 against r²SCAN+rVV10": {"on_each_member's_sign": {"agree": 3, "disagree": 0}, "on_each_pair's_order": {"agree": 3, "disagree": 0}, "mean_difference": -0.049, "mean_absolute_difference_as_percent_of_the_mean_size": 4.5, "mean_absolute_difference_in_changes_between_members_as_percent_of_their_mean_size": 7.1}}}, {"quantity": "the change in the top's vacuum level over the bottom's, with the dopants in the top layer, in eV", "methods_and_checks": [{"for": ["monoclinic (P2₁/c), (-111)", "tetragonal (P4₂/nmc), (101)"], "about": "Single points, in VASP unless another code is named, on r²SCAN+rVV10 structures that the learned potential PET-MAD searched, at 0 K with static nuclei. One-shot HSE06 is HSE06's energy and levels on r²SCAN+rVV10's orbitals, without self-consistency. Each member is in the lowest form that was found to keep its phase and its dopants' depth, and their sites in those needn't be alike. It hasn't been checked against measurements. A search with twice the effort, from another seed, found a lower form, by over 0.05 eV a cell, in 3 of 35 of the dopants' depths that keep their phase. The largest gain was 1.05 eV a cell, or 70% of their mean solution energy. A doped film often has several nearly tied forms, and which is lowest can change the vacuum's step by 1 eV, or as much as its whole size."}, {"for": ["polar orthorhombic (Pca2₁), (111), with 2 × (OH⁻ added on the polarisation's positive face and H⁺ added on its negative one)"], "about": "Single points, in VASP unless another code is named, on r²SCAN+rVV10 structures that the learned potential PET-MAD searched, at 0 K with static nuclei. One-shot HSE06 is HSE06's energy and levels on r²SCAN+rVV10's orbitals, without self-consistency. Each member is in the lowest form that was found to keep its phase and its dopants' depth, and their sites in those needn't be alike. It hasn't been checked against measurements. A search with twice the effort, from another seed, found a lower form, by over 0.05 eV a cell, in 3 of 35 of the dopants' depths that keep their phase. The largest gain was 1.05 eV a cell, or 70% of their mean solution energy. With hydrogen on the faces, the levels depend on which of several nearly tied arrangements is lowest. In 33 of our first 94 watered films with several forms, those within 0.1 eV of each other differed by over 0.5 eV in the vacuum's step, and by up to 1.9 eV, or 30% of an ionisation energy. A doped film often has several nearly tied forms, and which is lowest can change the vacuum's step by 1 eV, or as much as its whole size."}], "members": [{"member": "monoclinic (P2₁/c), (-111)", "r²SCAN+rVV10": -0.82, "r²SCAN": -0.82, "PBEsol": -0.79, "LDA": -0.8}, {"member": "polar orthorhombic (Pca2₁), (111), with 2 × (OH⁻ added on the polarisation's positive face and H⁺ added on its negative one)", "note": "Its record lists doubts. Its top is the polarisation's negative face.", "r²SCAN+rVV10": -0.55, "r²SCAN": -0.55, "PBEsol": -0.54, "LDA": -0.55}, {"member": "tetragonal (P4₂/nmc), (101)", "note": "Its record lists doubts.", "r²SCAN+rVV10": -0.67, "r²SCAN": -0.67, "PBEsol": -0.64, "LDA": -0.65}], "agreement": {"margin": 0.05, "all methods": {"on_each_member's_sign": {"agree": 3, "disagree": 0}, "on_each_pair's_order": {"agree": 3, "disagree": 0}}, "r²SCAN against r²SCAN+rVV10": {"on_each_member's_sign": {"agree": 3, "disagree": 0}, "on_each_pair's_order": {"agree": 3, "disagree": 0}, "mean_difference": 0.0, "mean_absolute_difference_as_percent_of_the_mean_size": 0.0, "mean_absolute_difference_in_changes_between_members_as_percent_of_their_mean_size": 0.0}, "PBEsol against r²SCAN+rVV10": {"on_each_member's_sign": {"agree": 3, "disagree": 0}, "on_each_pair's_order": {"agree": 3, "disagree": 0}, "mean_difference": 0.0233, "mean_absolute_difference_as_percent_of_the_mean_size": 3.4, "mean_absolute_difference_in_changes_between_members_as_percent_of_their_mean_size": 7.4}, "LDA against r²SCAN+rVV10": {"on_each_member's_sign": {"agree": 3, "disagree": 0}, "on_each_pair's_order": {"agree": 3, "disagree": 0}, "mean_difference": 0.0133, "mean_absolute_difference_as_percent_of_the_mean_size": 2.0, "mean_absolute_difference_in_changes_between_members_as_percent_of_their_mean_size": 7.4}}}]}